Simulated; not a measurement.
{"formula": "Al2TiCl8", "space_group": "P2_1/c", "property": "magnetic ground state among collinear orders", "method": {"name": "r²SCAN+U+rVV10 (U = 1.4 eV on Ti)", "program": "dft", "known_error": "On oxides and halides with a U in our tests, it told rightly whether a magnet has a net moment or is an antiferromagnet in 158 of 184, missed measured ordered moments by 0.3 μB on average, and gave an order to 10 of 11 that really have none. Its competing phases and elements may have used any of our builds. Put on one zero, their energies agreed within 0.13 meV per atom in nine of ten, but about one magnetic run in fifty ended in another state."}, "notes": ["The moments are spins alone, and a site's is that within a sphere whose radius is about 0.4 of its atom's shortest bond.", "In our tests on five chlorides and bromides, the gap in r²SCAN with a U was up to 1.5 eV too narrow."], "caution": "Some of these results are doubtful; see the notes after them.", "values": {"magnetic_order": "antiferromagnetic", "kind_of_order_is_decided_in_this_method": true, "net_moment_μB_per_formula_unit": 0.0, "site_moments_μB": {"Ti": [1.57, -1.57]}, "list_of_orders": [{"order": "the ground state's order (spins opposed in all of the Ti–Ti pairs at 5.98 Å and half at 7.34 Å)", "energy_meV_per_magnetic_atom": -1.0}, {"order": "spins opposed in all of the Ti–Ti pairs at 5.98 Å and all at 7.34 Å", "energy_meV_per_magnetic_atom": -1.0}, {"order": "spins opposed in all of the Ti–Ti pairs at 5.98 Å and none at 7.34 Å", "energy_meV_per_magnetic_atom": -1.0}, {"order": "spins opposed in none of the Ti–Ti pairs at 5.98 Å and half at 7.34 Å", "energy_meV_per_magnetic_atom": 0.0}, {"order": "parallel spins", "energy_meV_per_magnetic_atom": 0}]}, "structure": {"cell": {"a": 5.976, "b": 7.565, "c": 12.585, "beta": 93.39}, "sites": [["Al", "4e", 0.3885, 0.2416, 0.4094], ["Ti", "2a", 0, 0, 0], ["Cl", "4e", 0.2433, 0.0193, 0.839], ["Cl", "4e", 0.2682, 0.2421, 0.0691], ["Cl", "4e", 0.2479, 0.7492, 0.5861], ["Cl", "4e", 0.2735, 0.0113, 0.3315]], "relaxed_in": "r²SCAN+U+rVV10 (U = 1.4 eV on Ti)", "starting_structure": "a calculated one from the Materials Project"}, "ground_state": {"method": "r²SCAN+U+rVV10", "program": "dft", "energy_above_hull_meV_per_atom": 21}, "notes_on_the_results": {"notes": ["By their coarse meshes of k-points, the list's energies can be several meV off.", "Spins are opposed in all of the Ti–Ti pairs at 5.98 Å and in half at 7.34 Å. The spins form (110) layers 2.3 Å apart, two up and two down.", "This is the lowest state found from 12 collinear starts. The list's distances and energies, per Ti, are from rougher runs with fewer k-points, on the structure relaxed from parallel spins. With the full k-points, and relaxed only where that promised a gain, this state lies 1.0 meV per Ti below parallel spins. Relaxing this order promised next to no gain, so its structure is the one to which the parallel start relaxed. The list leaves out further states, from 0.0 up.", "The electrons with a U may settle in several states, and this is the lowest that a search found in this cell."]}}